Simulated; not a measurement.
{"formula": "Pr2CuO4", "space_group": "Cmce", "property": "magnetic ground state among collinear orders", "method": {"name": "r²SCAN", "program": "our DFT code", "known_error": "On insulators without a U in our tests, it told rightly whether a magnet has a net moment or is an antiferromagnet in 124 of 135, missed measured ordered moments by 0.4 μB on average, and gave an order to 9 of 22 that really have none. Its competing phases and elements may have used one too. Put on one zero, their energies agreed within 0.13 meV per atom in nine of ten, but about one magnetic run in fifty ended in another state."}, "notes": ["The moments are spins alone, and a site's is that within a sphere whose radius is about 0.4 of its atom's shortest bond.", "A real form can lie above another if it is made at high pressure or temperature. DFT can also misrank two forms, as r²SCAN puts rutile above anatase, and hcp Co above bcc.", "Pr is calculated as trivalent, with its 4f electrons held in the core, so their moment and levels are left out. Its PAW file is pslibrary's, regenerated with an added f projector that was set by agreement with VASP.", "Pr's filled 4f level can really lie above the anions' bands, and narrow the gap greatly."], "caution": "Some of these results are doubtful; see the notes after them.", "values": {"magnetic_order_without_4f_moments": "antiferromagnetic", "kind_of_order_is_decided_in_this_method": true, "net_moment_without_4f_moments_μB_per_formula_unit": 0.0, "site_moments_without_4f_moments_μB": {"Cu": [0.51, -0.51]}, "list_of_orders": [{"order": "spins opposed in all of the Cu–Cu pairs at 3.79 Å, all at 7.01 Å and none at 7.04 Å", "energy_meV_per_magnetic_atom": -104}, {"order": "the ground state's order (spins opposed in all of the Cu–Cu pairs at 3.79 Å, none at 7.01 Å and all at 7.04 Å)", "energy_meV_per_magnetic_atom": -104}, {"order": "spins opposed in half of the Cu–Cu pairs at 3.79 Å, half at 7.01 Å and half at 7.04 Å", "energy_meV_per_magnetic_atom": -37}, {"order": "spins opposed in half of the Cu–Cu pairs at 3.79 Å, all at 7.01 Å and half at 7.04 Å", "energy_meV_per_magnetic_atom": -34}, {"order": "parallel spins (0.3 μB on Cu)", "energy_meV_per_magnetic_atom": 0}]}, "structure": {"cell": {"a": 5.263, "b": 13.001, "c": 5.446}, "sites": [["Pr", "8f", 0, 0.1382, 0.4875], ["Cu", "4a", 0, 0, 0], ["O", "8e", 0.25, 0.4884, 0.25], ["O", "8f", 0, 0.1843, 0.0537]], "relaxed_in": "r²SCAN", "starting_structure": "a calculated one from the Materials Project"}, "ground_state": {"method": "r²SCAN", "program": "our DFT code", "energy_above_hull_meV_per_atom": 28}, "notes_on_the_results": {"notes": ["By their coarse meshes of k-points, the list's energies can be several meV off.", "The crystal lies 28 meV per atom above another structure of this formula, a measured one (COD 1539848) in space group I4/mmm.", "Spins are opposed in all of the Cu–Cu pairs at 3.79 Å and in none at 5.26 Å. The spins form alternating (001) layers, 2.7 Å apart. The pairs that O bridges at over 140° are Cu–O–Cu at 3.79 Å (171°), all opposed.", "This is the lowest state found from nine collinear starts. The list's distances and energies, per Cu, are from rougher runs with fewer k-points, on the structure relaxed from parallel spins. With the two compared states relaxed and with the full k-points, this state lies 103 meV per Cu below parallel spins. The list leaves out further states, from −34 up. In the list, the state at 0 is a metal.", "Without a U, the gap in r²SCAN of a compound with moments on an open d shell can be several times too narrow."]}}